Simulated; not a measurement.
{"formula": "C8H2Ni2O6", "space_group": "R3m", "property": "refractive index and optical absorption", "method": {"name": "r²SCAN+rVV10 by independent particles, moved to HSE06's gap, without excitons, local fields, phonons or spin–orbit coupling", "program": "dft", "known_error": "We have no test on magnets, and in our tests on 54 other crystals with direct gaps over 1.2 eV, it missed the refractive index measured below the gap by 3% on average."}, "notes": ["In a magnet one shift for all transitions is crude, and those within an ion's own shell, which colour many such crystals, are missing.", "The onsets share the error of HSE06's gap. In our tests on 44 magnetic insulators of 3d metals, HSE06 missed the measured gap, mostly an edge of absorption, by 0.7 eV on average, and was usually too wide.", "Coordinates of k are in the reciprocal axes of the conventional cell.", "The remaining notes are on the crystal's structure and ground state.", "Without a U, the gap in r²SCAN+rVV10 of a compound with moments on an open d shell can be several times too narrow.", "r²SCAN+rVV10 can choose the wrong magnetic order, or give one to a crystal that really has none."], "caution": "The crystal's structure or ground state is in some doubt; see the notes after the results.", "structure": {"cell": {"a": 25.763, "c": 6.704}, "sites": [["Ni", "18c", 0.0078, 0.2971, 0], ["H", "9b", 0.1429, 0.8571, 0.2592], ["H", "9b", 0.1746, 0.8254, 0.9619], ["C", "9b", 0.1497, 0.8503, 0.4138], ["C", "9b", 0.1671, 0.8329, 0.8083], ["C", "18c", 0.0059, 0.4551, 0.3778], ["C", "18c", 0.0245, 0.4649, 0.1729], ["C", "18c", 0.0305, 0.4223, 0.0457], ["O", "18c", 0.0125, 0.3694, 0.1156], ["O", "18c", 0.0521, 0.2821, 0.2051], ["O", "18c", 0.0791, 0.3409, 0.8078]], "relaxed_in": "r²SCAN+rVV10", "starting_structure": "a measured one from the Crystallography Open Database"}, "values": {"refractive_index_at_long_wavelengths": 1.46, "electronic_permittivity": 2.12, "refractive_index_at_589_nm": 1.49, "refractive_index_at_589_nm_by_polarisation": {"across c": 1.48, "along c": 1.51}, "birefringence_at_long_wavelengths": 0.026, "birefringence_at_589_nm": 0.024, "abbe_number": 18, "onset_of_direct_absorption_at_1_per_μm_eV": 3.8, "onset_above_band_gap_eV": 0.0, "onset_of_direct_absorption_at_10_per_μm_eV": 4.69, "direct_absorption_at_589_nm_per_μm": 0, "efficiency_of_an_ideal_solar_cell_0.5_μm_thick_by_direct_absorption_percent": 0.2}, "ground_state": {"method": "r²SCAN+rVV10", "program": "dft", "energy_above_hull_meV_per_atom": 265, "magnetic_order": "antiferromagnetic", "kind_of_order_is_decided_in_this_method": false}, "notes_on_the_results": {"notes": ["Every transition is moved up by 1.77 eV, which makes the least direct gap 3.80 eV, as in HSE06. That is also its band gap.", "The transition across r²SCAN+rVV10's least direct gap, at a point near k = (0.99, 0.01, 0.14), is weak: its Kane energy 2|p|²/m is 0.01 eV, as a mean over polarisations (0.02 across c and 0.00 along c). That is summed over the 2 transitions within about 0.03 eV of the lowest. The first transition at that point whose mean Kane energy is 1 eV or more lies 1.51 eV higher.", "Up to 11 eV, the mean ε₂, smoothed by 0.1 eV, has 5 peaks, of which the lowest in energy and the most prominent are 1.7 at 4.8 eV, 3.6 at 5.5 eV, 0.98 at 7.5 eV and 0.75 at 8.4 eV.", "The remaining notes are on the crystal's structure and ground state.", "The magnetic order is undecided, since the lowest states are too close to rank with confidence.", "The gap depends on the order: in r²SCAN+rVV10 and on the same k-points, another state, with a net moment of 2.0 μB per formula unit, has a gap that is 0.12 eV narrower."]}, "run_times": {"this_property": ["HSE06 single point with band energies (54 atoms, 5 k-points, bands at 4 k-points, spin-polarised): 3.9 min on 32 vCPUs (AMD EPYC).", "r²SCAN+rVV10 single point with independent-particle optics (54 atoms, 54 k-points, 424 bands, k·p interpolation between the k-points, spin-polarised): 5.2 min on 16 vCPUs (AMD EPYC).", "r²SCAN+rVV10 single point with independent-particle optics (54 atoms, 54 k-points, 1 k-point for the optics, 121 empty bands, spin-polarised): 7.5 min on 16 vCPUs (AMD EPYC).", "Together these used 5.4 vCPU-hours."]}}